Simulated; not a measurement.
{"formula": "IrPtBi4", "space_group": "P2/m", "property": "orbital make-up of the electronic states", "method": {"name": "r²SCAN+rVV10, with Löwdin's projections of the states", "program": "our DFT code", "known_error": "In our tests on 61 crystals, our DFT code and VASP agreed within 0.05 eV on a centre and 1 point on a share nine times in ten, but another choice of orbitals often changes a share by 10 to 60% of itself, and typically moves a centre by 0.1 eV, or by 0.3 for an early metal's d and 0.7 for a metal's p."}, "notes": ["Our DFT code projects the states on free atoms' orbitals, made orthogonal by Löwdin's method, and our own script averages over energy, so counts and shares are approximate.", "A shell's centre is the mean energy of the middle 80% of its filled states, over all its element's atoms, and its marks are the means around their 10% and 90% points. Its count includes its share of the bonds, so a formally empty shell has one too.", "Energies are from the Fermi level, and states are counted down to −12 eV, or −17 for Bi 6s and Bi 6p. A shell may have gaps between its marks, so its centre is a mean and needn't be a level. Weight in a distant band can pull a mark far out, and the centre too.", "Densities of states are of both spins, and are converged to about 5%, except beside narrow peaks and in dips. Those at the Fermi level are averaged over about 0.1 eV, so beside a steep edge they take in its tail.", "The rest of the states lies in shells that aren't named, such as most elements' outer s, or in no orbital, as between the atoms. Most metals' empty p shells aren't projected on, so their neighbours' counts and shares take in part of that weight.", "These states are calculated without spin–orbit coupling, which would split Bi 6p, Ir 5d and Pt 5d."], "values": {"filled_shells": {"Ir 5d": {"electrons_per_atom": 8.2, "centre_eV": -2.48, "lower_mark_eV": -4.3, "upper_mark_eV": -1.0}, "Pt 5d": {"electrons_per_atom": 9.0, "centre_eV": -3.5, "lower_mark_eV": -4.8, "upper_mark_eV": -2.0}, "Bi 6s": {"electrons_per_atom": 1.9, "centre_eV": -10.99, "lower_mark_eV": -12.3, "upper_mark_eV": -6.0}, "Bi 6p": {"electrons_per_atom": 3.1, "centre_eV": -3.09, "lower_mark_eV": -6.1, "upper_mark_eV": -0.5}}, "states_at_the_fermi_level_per_eV_per_atom": 0.6, "mean_states_per_eV_per_atom_in_ranges_from_the_fermi_level": {"−1.5 to 0 eV": 0.61, "−0.3 to 0 eV": 0.6, "0 to 0.3 eV": 0.59, "0 to 1.5 eV": 0.43}, "shares_at_the_fermi_level_percent": {"Bi 6p": 69, "Ir 5d": 15, "Pt 5d": 6, "Bi 6s": 5, "the rest": 5}, "states_at_the_fermi_level_per_eV_per_atom_of_its_element": {"Ir 5d": 0.56, "Pt 5d": 0.23, "Bi 6s": 0.041, "Bi 6p": 0.62}}, "structure": {"cell": {"a": 5.779, "b": 3.953, "c": 6.794, "beta": 90.29}, "sites": [["Ir", "1a", 0, 0, 0], ["Pt", "1f", 0, 0.5, 0.5], ["Bi", "2m", 0.2699, 0, 0.6716], ["Bi", "2n", 0.2669, 0.5, 0.1615]], "relaxed_in": "r²SCAN+rVV10", "starting_structure": "a calculated one from the Alexandria database"}, "ground_state": {"method": "r²SCAN+rVV10", "program": "our DFT code", "energy_above_hull_meV_per_atom": 110, "magnetic_order": "none"}, "notes_on_the_results": {"notes": ["Within 1.5 eV of the Fermi level the density of states, per eV and atom and averaged over about 0.1 eV, is highest (0.69) at −1.45 eV. Within 1.5 eV of the Fermi level it is lowest (0.35) at +1.30 eV."]}, "run_times": {"this_property": ["Our DFT code, r²SCAN+rVV10 single point with density of states (6 atoms, 324 k-points, 2,040-point k-mesh for the density of states): 33 s on 16 vCPUs (AMD EPYC)."]}}